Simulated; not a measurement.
{"formula": "Ba2BiO4", "space_group": "P1", "property": "point defect", "of": {"defect": "O vacancy", "site": ["O", "1a", 0.6593, 0.6765, 0.8617]}, "method": {"name": "DD-RSH-CAM supercell at one k-point, with the atoms held where r²SCAN left them after a search in PBEsol, and corrected for its size", "program": "VASP 6.6.1, with our DFT code for the band gap and the permittivities, and pydefect 0.10.1 for the correction", "known_error": "Seven anion vacancies' levels were 0.2 eV from measured ones on average."}, "notes": ["Charges from +2 to −2 were calculated, in a supercell of 112 atoms whose images lie 12.4 Å apart. There, at one mean-value k-point, away from Γ, VASP relaxed 16 defect structures with PBEsol, and then, with r²SCAN, the best at each charge that the defect held. A relaxation stops, often at its first step in the second functional, once it is predicted to gain under 4 meV more in the first or 8 meV in the second, and that gain is counted. One that runs out of steps may have up to 50 meV left. The size correction (after Kumagai and Oba) uses a static permittivity of 20 to 31 by axis. Of three sites it is on the one that is lowest at a charge of 0, by 0.06 and 0.60 eV in PBEsol. Its other charges were started only there, and on another site its levels may differ. Of the 16 sites that O has, only three were calculated.", "In our tests on nine oxides of Zn, Cd or main-group metals, DD-RSH-CAM's gap was always wider than the measured one, by 0.7 eV on average. So this gap may be too wide, and levels may lie nearer one edge or both than is given."], "caution": "Some of these results are doubtful; see the notes after them.", "values": {"host_band_gap_eV": 0.98}, "structure": {"cell": {"a": 6.223, "b": 6.202, "c": 14.113, "alpha": 102.58, "beta": 102.72, "gamma": 90.15}, "sites": [["Ba", "1a", 0, 0, 0], ["Ba", "1a", 0.0765, 0.5949, 0.2049], ["Ba", "1a", 0.2571, 0.7192, 0.4988], ["Ba", "1a", 0.3608, 0.33, 0.7046], ["Ba", "1a", 0.4715, 0.4784, 0.9981], ["Ba", "1a", 0.6008, 0.0655, 0.2035], ["Ba", "1a", 0.7262, 0.2461, 0.4979], ["Ba", "1a", 0.8286, 0.8477, 0.7054], ["Bi", "1a", 0.1631, 0.1576, 0.3516], ["Bi", "1a", 0.413, 0.9102, 0.8515], ["Bi", "1a", 0.6667, 0.6575, 0.3515], ["Bi", "1a", 0.916, 0.408, 0.8518], ["O", "1a", 0.0535, 0.4441, 0.023], ["O", "1a", 0.0491, 0.0437, 0.1922], ["O", "1a", 0.1678, 0.1463, 0.8376], ["O", "1a", 0.1688, 0.6629, 0.84], ["O", "1a", 0.2688, 0.275, 0.5112], ["O", "1a", 0.3658, 0.8406, 0.6916], ["O", "1a", 0.3941, 0.3863, 0.3307], ["O", "1a", 0.4061, 0.9184, 0.3534], ["O", "1a", 0.4531, -0.003, 0.0111], ["O", "1a", 0.63, 0.6256, 0.1806], ["O", "1a", 0.6601, 0.1586, 0.8648], ["O", "1a", 0.6593, 0.6765, 0.8617], ["O", "1a", 0.7124, 0.6956, 0.5205], ["O", "1a", 0.7844, 0.2838, 0.683], ["O", "1a", 0.9218, 0.398, 0.3492], ["O", "1a", 0.9362, 0.9281, 0.3752]], "relaxed_in": "r²SCAN", "starting_structure": "a guess, made by putting other elements into another crystal's structure, and relaxing or resizing it with learned potentials"}, "ground_state": {"method": "r²SCAN", "program": "our DFT code", "energy_above_hull_meV_per_atom": 0, "magnetic_order": "none"}, "notes_on_the_results": {"notes": ["VASP then ran DD-RSH-CAM on two of the defect's structures and on the perfect cell, with the atoms held. Those are the states that were stable in r²SCAN or might become so, and the hybrid hasn't tested any other charge. The valence-band top is the perfect cell's highest level, moved by r²SCAN's step from its k-point to the true top, and the gap of 1.0 eV is DD-RSH-CAM's by our DFT code. These values leave out spin–orbit coupling, which narrows the ground state's gap by 0.06 eV. DD-RSH-CAM's share of exact exchange falls from 100% at short range to 14% at long range, which is the inverse of the crystal's electronic permittivity, and is half way between at 0.4 Å.", "As the Fermi level rises through the gap, the defect's charge seems to go from 0 to −2. (0/−2) isn't settled: at a charge of −1, its hole might trap itself in so polar a crystal, and no distortion that would trap it was calculated. Whatever that state's energy, the charges 0 and −2 cross 0.81 eV above the valence-band top and 0.16 eV below the conduction-band bottom. The charge of 0 may not be stable at all, since the state at a charge of −1 may lie lower. No positive state was found to be stable in the gap.", "Counting from the valence-band top, the study from r²SCAN's energies, in HSE06's gap of 0.7 eV, has (0/−2) unsettled at 0.60 eV.", "At a charge of 0, its 2 nearest Bi (at first 2.12 to 2.31 Å away) move about 0.15 Å inwards. At a charge of −2, its 2 nearest Bi (at first 2.12 to 2.31 Å away) move about 0.2 Å inwards.", "At a charge of −2, DD-RSH-CAM leaves a force of 0.9 eV/Å, net of any in the perfect cell, on an atom, so that state might gain up to some tenths of an eV by relaxing.", "The study in r²SCAN has these doubts, which the hybrid hasn't tested. A separate search, for the crystal's doping limits, found this defect lower, with a formation energy at the valence-band top of 3.14 eV at a charge of −4, though perhaps on another site. So a stable charge or a level may be missing or wrong here.", "The remaining notes are on the crystal's structure and ground state.", "In r²SCAN, a gap as narrow as this crystal's is often half the real one, or less."]}, "run_times": {"this_property": ["Our DFT code, r²SCAN DFPT permittivity and Born charges with their ground state (28 atoms, 50 k-points, 147-point k-mesh for the density and further k-points of its own for the field's response): 24 min on 16 vCPUs (AMD EPYC).", "Our DFT code, RPA@r²SCAN dielectric matrix at one q-point with its ground state (28 atoms, 2 k-points, 2,160 empty bands, 100 eV screening cutoff): 94 s on 16 vCPUs (AMD EPYC).", "Our DFT code, DD-RSH-CAM single point (28 atoms, 32 k-points): 8.3 min on 32 vCPUs (AMD EPYC).", "Our DFT code, DD-RSH-CAM's screened stand-in single point with band energies (28 atoms, 32 k-points, bands at 4 k-points): 12 min on 32 vCPUs (AMD EPYC).", "Our DFT code, r²SCAN single point (28 atoms, 24 k-points): 12 s on 16 vCPUs (AMD EPYC).", "Our DFT code, HSE06 single point with band energies (28 atoms, 32 k-points, bands at 4 k-points): 8.2 min on 32 vCPUs (AMD EPYC).", "Our DFT code, r²SCAN single point with band energies (28 atoms, 50 k-points, bands at 4 k-points): 29 s on 16 vCPUs (AMD EPYC).", "Our DFT code, r²SCAN DFPT Γ-point phonons, permittivity and Born charges with their ground state (28 atoms, 50 k-points, 147-point k-mesh for the density and further k-points of its own for the field's response): 24 min on 16 vCPUs (AMD EPYC).", "pydefect, finite-size charge corrections, 14 runs: 2 to 3 s each on 4 vCPUs (AMD EPYC), summing to 32 s.", "Its runs, timed or not, include those on the perfect crystal, and the semilocal search for the defect's structures."]}}